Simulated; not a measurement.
{"material": "amorphous Zn₃₈Sn₃₇In₂₅ oxide", "nominal_atomic_percent": {"In": 10.02, "O": 59.92, "Sn": 14.83, "Zn": 15.23}, "how_its_cells_were_made": "The learned potential PET-MAD-S 1.6 cooled 6 melts of about 100 atoms (starting temperature 3000 to 3700 K) at 67 to 81 K/ps, with its pressure corrected to DFT's, to 45% of their starting temperature, and then to 300 K in a few ps. VASP, in r²SCAN+rVV10 without spin, then relaxed each glass's atoms and volume at 0 K. Springs kept the hot anions from pairing. So fast a quench leaves more disorder than a real glass has, and the composition may really crystallise or unmix.", "cell": "Number 6 of 6. One cell's values scatter about the glass's.", "atoms_in_the_cell": {"In": 10, "O": 60, "Sn": 15, "Zn": 15}, "structure": {"method": "A learned potential's quench, last relaxed in r²SCAN+rVV10 by our DFT code.", "cubic_cell_side_angstrom": 10.717, "positions_angstrom": {"In": [[4.4, 4.75, 1.04], [0.12, 7.71, 8.48], [10.3, 3.93, 7.81], [1.19, 0.4, 2.49], [10.11, 0.18, 6.08], [9.06, 9.42, 0.79], [6.79, 9.64, 3.24], [1.49, 4.15, 1.96], [5.4, 4.97, 8.68], [5.05, 10.48, 8.77]], "O": [[7.03, 0.93, 9.64], [2.89, 3.35, 0.57], [3.47, 9.32, 7.83], [8.46, 10.02, 4.77], [2.3, 2.38, 3.28], [7.66, 0.17, 1.76], [5.66, 1.25, 7.34], [9.24, 7.04, 4.22], [6.87, 6.15, 9.83], [8.04, 2.8, 0.91], [8.29, 2.45, 3.99], [3.22, 10.57, 2.92], [0.1, 4.01, 3.56], [0.73, 9.39, 5.22], [5.42, 8.85, 1.87], [8.32, 0.67, 7.18], [2.95, 0.94, 5.62], [4.84, 0.46, 0.19], [3.11, 1.07, 8.78], [3.71, 8.61, 5.1], [0.16, 2.22, 6.61], [9.69, 4.95, 6.17], [10.53, 3.8, 0.56], [0.81, 1.87, 9.64], [4.81, 2.9, 4.98], [8.95, 2.9, 9.0], [1.03, 6.05, 1.14], [1.31, 6.86, 4.13], [4.54, 6.59, 7.57], [0.83, 10.12, 7.6], [1.84, 6.96, 7.59], [2.87, 8.07, 1.89], [2.07, 10.62, 0.58], [9.66, 5.82, 8.92], [2.16, 4.2, 5.56], [10.24, 1.38, 1.74], [9.16, 8.51, 7.56], [7.19, 6.75, 6.69], [3.93, 5.91, 10.03], [7.13, 4.89, 4.18], [8.67, 5.37, 1.69], [0.1, 1.01, 4.23], [5.73, 3.57, 10.49], [4.52, 6.23, 4.8], [3.26, 5.18, 2.75], [5.36, 2.38, 2.39], [6.1, 9.26, 7.1], [10.06, 7.76, 10.59], [1.71, 8.54, 9.78], [6.83, 3.97, 7.44], [7.83, 8.04, 1.86], [7.51, 8.82, 9.95], [1.37, 4.4, 8.7], [3.82, 3.7, 7.98], [9.85, 10.68, 9.97], [6.01, 6.05, 1.65], [5.74, 0.33, 4.36], [0.03, 9.29, 2.16], [4.61, 8.63, 10.11], [6.61, 7.9, 4.38]], "Sn": [[7.31, 2.17, 8.09], [2.52, 2.94, 9.4], [10.07, 5.74, 0.19], [7.56, 6.49, 3.13], [6.27, 7.72, 0.39], [6.37, 1.63, 0.77], [3.17, 7.16, 3.64], [1.0, 2.7, 4.88], [5.4, 7.64, 6.06], [1.42, 10.67, 9.41], [3.31, 7.54, 8.92], [4.1, 1.38, 3.82], [2.42, 9.75, 6.18], [3.8, 9.73, 1.15], [9.76, 2.01, 10.65]], "Zn": [[4.06, 2.19, 6.76], [8.41, 8.12, 5.7], [0.0, 8.3, 3.8], [6.53, 3.02, 3.97], [2.43, 5.15, 7.2], [3.83, 4.46, 4.54], [8.37, 10.04, 8.66], [9.09, 3.56, 2.64], [1.12, 8.0, 0.99], [6.75, 0.02, 5.99], [10.68, 5.65, 4.73], [7.27, 4.63, 0.44], [7.78, 5.01, 6.0], [8.98, 0.85, 3.27], [7.95, 7.1, 8.48]]}}, "density": {"method": "The volume that VASP's r²SCAN+rVV10 gave after the learned potential's quench.", "known_error": "It was 4% from the measured density (root mean square) in 45 oxide glasses and dense films.", "g_per_cm3": 6.57}, "thermal_conductivity": {"method": "Calculated by the harmonic theory of Allen and Feldman, in r²SCAN+rVV10 without spin, by our plane-wave PAW DFT code. That relaxed the cell's atoms again at its volume, to 0.003 eV/Å, and found its force constants by perturbation theory, at 500 eV and Γ. They were interpolated to 4×4×4 wavevectors, with the long-ranged forces of the Born charges. A mode's diffusivity sums its couplings to the others by the heat flux, and we gave that sum's delta function a Gaussian's standard deviation of 0.99 meV, which is four spacings of the lower half of the modes. The modes have Bose–Einstein statistics, and the structure is frozen at every temperature. Anharmonicity, the long free paths of sound waves, any electrons' heat and a film's interfaces are left out.", "known_error": "It usually reads low, and it failed its check on films. For about 55 bulk oxide glasses at room temperature, it gave a median 0.8 of the measured value, and 0.65 to 1.1 for eight in ten. About a quarter of those were measured as diffusivities, which we multiplied by our own heat capacities. For 19 oxide and nitride films the median was 0.8 too, but that range was 0.5 to 1.6, and it predicted the changes between one laboratory's films no better than assuming none. In–Zn and In–Ga–Zn oxides read 0.45 to 0.75, and no oxide of Hf or Zr could be checked. Other temperatures are nearly unchecked, and the cold values can be much lower still, as Si₃N₄'s was at 100 K.", "at_300_k_w_per_m_k": 0.855, "along_x_y_and_z_at_300_k_w_per_m_k": [0.893, 0.858, 0.814], "by_temperature_w_per_m_k": {"100 K": 0.482, "150 K": 0.636, "200 K": 0.739, "250 K": 0.808, "300 K": 0.855, "400 K": 0.912, "500 K": 0.943, "600 K": 0.961}}, "dielectric_response": {"method": "Perturbation theory in r²SCAN+rVV10 by our DFT code, on a shifted 2×2×2 mesh, with the ions' part from the harmonic modes at Γ. One soft mode can dominate that part in a cell.", "known_error": "These weren't themselves checked against measurements. In 356 oxide cells both constants were a median 2% above those of a method in VASP, whose static constant erred by about 25% against measured oxides. That one was 1.6 to 1.8 times too high for five of nine films with much La or Zr, and only 0.4 to 0.6 of the four highest measured constants, those of Nb₂O₅, SrTa₂O₆, LaLuO₃ and a bismuth borate.", "electronic_dielectric_constant": 4.42, "static_dielectric_constant": 16.4, "mean_born_charges_e": {"In": 3.37, "O": -2.12, "Sn": 4.02, "Zn": 2.2}}, "run_times": ["r²SCAN+rVV10 relaxation, perturbation theory with a field and Allen–Feldman sums in our DFT code (100 atoms): 600 s on 16 vCPUs (AMD EPYC)."]}